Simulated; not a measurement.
{"formula": "Ta6Fe5Rh", "space_group": "Immm", "property": "relaxed structure and formation energy", "method": {"name": "r²SCAN", "program": "our DFT code", "known_error": "On magnetic metals in our tests, it missed measured formation enthalpies by 0.08 eV per atom and volumes by 2% on average. Its competing phases and elements may have used any of our builds. Put on one zero, their energies agreed within 0.13 meV per atom in nine of ten, but about one magnetic run in fifty ended in another state."}, "notes": ["A learned potential took the relaxation's first steps, and DFT finished it. No distortion of lower symmetry was looked for, except any that an order of spins or orbitals brings, so the crystal may be unstable against one.", "The values with spin–orbit coupling rest on a further run, with no atom moved and the spins started along c. All the others leave it out. In our tests on six compounds, our DFT code and VASP differed by 0.01 eV per atom on average in the coupling's effect on the formation energy.", "The hull is built from a list of measured and predicted phases of these elements, in the same method. Most of those were relaxed by a learned potential and then loosely by DFT, which in a few left the potential's cell as it was.", "In our tests the cohesive energies of 22 transition metals missed by 0.4 eV per atom on average, and a compound carries its elements' errors in proportion.", "The states at the Fermi level are averaged over about 0.1 eV.", "A label such as Ta1 counts that element's sites, in the structure's order.", "The formation energy is relative to bcc Ta, ferromagnetic bcc Fe and fcc Rh.", "Our list of phases has no other structure of this formula, so none was compared.", "r²SCAN puts the magnetic metals Cr, Fe and Co too low in energy beside many of their compounds, so one that has been made can seem unstable, most of all where that element is among its competing phases. In our tests, the formation energies of CoSb, Co₂P, Zr₂Co, HfCo₂, FeGe, FeSi and Cr₃Si lay about 0.1 to 0.2 eV per atom above measured ones, but those of Pt's alloys with Cr or Fe (CrPt₃, FePt, FePt₃ and Fe₃Pt) lay about as far below.", "r²SCAN can give a metal moments that are too large, or that the real one lacks, and can choose the wrong order."], "values": {"formation_energy_eV_per_atom": -0.106, "energy_above_hull_meV_per_atom": 73, "cohesive_energy_eV_per_atom": 6.48, "band_gap_eV": 0.0, "states_at_fermi_level_per_eV_per_atom": 0.65, "unenhanced_sommerfeld_coefficient_mJ_per_K2_per_mol_of_atoms": 1.53, "density_g_per_cm3": 13.83, "volume_Å3_per_atom": 14.69, "magnetic_order": "ferromagnetic", "kind_of_order_is_decided_in_this_method": true, "net_moment_μB_per_formula_unit": 6.43, "formation_energy_with_spin_orbit_eV_per_atom": -0.118, "band_gap_with_spin_orbit_eV": 0.0, "states_at_fermi_level_with_spin_orbit_per_eV_per_atom": 0.63, "dimensions_of_bonding": 3, "is_polar": false, "nearest_neighbours_Å": {"Ta–Fe": 2.63, "Ta–Rh": 2.7}, "neighbours": {"Ta1": "6 Fe (2 at 2.63, 2 at 2.64 and 2 at 2.68 Å), 2 Rh at 2.70 Å and 6 Ta (1 at 2.99, 4 at 3.12 and 1 at 3.20 Å)", "Ta2": "7 Fe (1 at 2.64, 3 at 2.66 and 3 at 2.69 Å), 1 Rh at 2.72 Å and 6 Ta at 3.02 to 3.15 Å", "Fe1": "8 Ta (4 at 2.64 and 4 at 2.69 Å), 4 Fe at 3.07 Å and 2 Rh at 3.09 Å", "Fe2": "8 Ta (2 at 2.63 and 6 at 2.66 Å) and 6 Fe (2 at 3.07, 2 at 3.09 and 2 at 3.11 Å)", "Fe3": "8 Ta (2 at 2.64, 2 at 2.68 and 4 at 2.69 Å), 2 Rh at 3.06 Å and 4 Fe (2 at 3.09 and 2 at 3.11 Å)", "Rh": "8 Ta (4 at 2.70 and 4 at 2.72 Å) and 6 Fe (4 at 3.06 and 2 at 3.09 Å)"}, "lowest_mixture_of_other_formulas": [{"formula": "TaFe2", "space_group": "P6_3/mmc", "share_of_atoms": 0.45, "formation_energy_eV_per_atom": -0.083, "structure_is_from": "the Materials Project"}, {"formula": "Ta3Rh", "space_group": "Pm-3n", "share_of_atoms": 0.333, "formation_energy_eV_per_atom": -0.364, "structure_is_by_analogy": true}, {"formula": "Ta6Fe7", "space_group": "R-3m", "share_of_atoms": 0.217, "formation_energy_eV_per_atom": -0.094, "structure_is_from": "the Materials Project"}], "energy_above_that_mixture_meV_per_atom": 73}, "structure": {"cell": {"a": 4.361, "b": 6.187, "c": 13.065}, "sites": [["Ta", "4g", 0, 0.2416, 0], ["Ta", "8l", 0, 0.2543, 0.3297], ["Fe", "2b", 0, 0.5, 0.5], ["Fe", "4i", 0, 0, 0.1656], ["Fe", "4j", 0.5, 0, 0.3352], ["Rh", "2c", 0.5, 0.5, 0]], "relaxed_in": "r²SCAN", "before_relaxation": {"source": "a calculated one from the Alexandria database", "space_group": "Immm", "cell": {"a": 4.366, "b": 6.214, "c": 13.083}, "sites": [["Ta", "4g", 0, 0.2407, 0], ["Ta", "8l", 0, 0.2546, 0.3292], ["Fe", "2b", 0, 0.5, 0.5], ["Fe", "4i", 0, 0, 0.1654], ["Fe", "4j", 0.5, 0, 0.3359], ["Rh", "2c", 0.5, 0.5, 0]]}}, "run_times": {"relaxation_and_ground_state": ["The learned potential PET-OMat, first guess at the structure, which DFT may not use (12 atoms): 7 s on 4 vCPUs (Intel Xeon).", "Our DFT code, r²SCAN single point, 15 runs (12 atoms): from 18 s (192 k-points, spin-polarised, light settings) to 62 s (200 k-points, spin-polarised, light settings) on 4 vCPUs (Intel Xeon), summing to 7.6 min.", "Our DFT code, r²SCAN single point, 22 runs (spin-polarised): from 9 s (24 atoms, 100 k-points, light settings) to 5.6 min (48 atoms, 120 k-points) on 16 vCPUs, summing to 22 min.", "Our DFT code, r²SCAN relaxation, 7 runs (spin-polarised): from 26 s (12 atoms, 240 k-points, 5 steps) to 3.2 min (48 atoms, 60 k-points, 6 steps) on 16 vCPUs, summing to 11 min.", "Our DFT code, r²SCAN single point (12 atoms, 160 k-points, spin-polarised, light settings): 2.1 min on 4 vCPUs (Intel Xeon).", "Our DFT code, r²SCAN single point with band energies (12 atoms, 480 k-points, bands at 220 k-points, spin-polarised): 57 s on 16 vCPUs (Intel Xeon).", "Our DFT code, r²SCAN single point with density of states (12 atoms, 135 k-points, 1,080-point k-mesh for the density of states, spin-polarised): 21 s on 16 vCPUs (Intel Xeon).", "Our DFT code, r²SCAN+SOC single point with density of states (12 atoms, 135 k-points, 1,080-point k-mesh for the density of states): 89 s on 16 vCPUs (Intel Xeon).", "Together these used 10 vCPU-hours."]}}